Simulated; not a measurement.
{"material": "TiSi₂ on c-BN(001)", "family": "contacts to nitride semiconductors", "design": {"semiconductor": "c-BN", "face": "(001)", "contact": "TiSi2"}, "name": "TiSi₂ on c-BN(001)", "semiconductor": "c-BN", "semiconductor_face": "(001)", "contact": "TiSi2", "contact_structure": "C54", "contact_space_group": "Fddd", "spin": "none, so any magnetic order is left out", "terminating_element": null, "segregated_element": null, "method": "Periodic cells of alternating semiconductor and contact, each with two interfaces and its own orientation of the contact, which takes the strain. The learned potential PET-MAD chose each cell's endings and arrangement. Our DFT code then relaxed all but the semiconductor's middle in r²SCAN (PAW, 480 eV). A barrier joins r²SCAN's Fermi level to the bulk's HSE06 band edges through the electrostatic potential in that middle, with spin–orbit coupling in the valence edge. It and the interface energy are means of the cell's two interfaces. The interface energy is against the bulk semiconductor and the strained contact, whose strain energy is the learned potential's, at the chemical potentials given, which are in the middle of any range that is left free, and against the pure element for any added atoms. That with no reservoir has each cell at the potentials that favour it least, of those that the two crystals allow. A relaxation has settled once its forces are under 0.12 eV/Å and the next step promises under 0.03 eV, or once they are under 0.35 eV/Å and two steps have gained under 0.03 eV.", "check_against_measurements": {"summary": "This method failed its comparison with measurements on such contacts. Against published electron barriers of 13 contacts on GaN and AlN, it was 1.16 eV off (root mean square), though studies of n-type and p-type layers differ by more than that among themselves. Within one study, the difference between two contacts was 1.00 eV off, which is worse than the 0.42 eV of predicting none. AlGaN₂, BN, most compounds and interface energies are unchecked. That comparison came before the search was made to favour stoichiometric faces, and a rerun of most of its cases was still worse than predicting none. The calculated gaps of GaN and AlN are 3.15 and 5.61 eV, against a measured 3.43 (Liu et al., MRS Proceedings) and 6.02 (Physical Review B 82, 075208, 2010). So these values are this method's, and aren't known to be a real contact's.", "properties": {}}, "notes": ["every interface is clean and at 0 K; the search lets the outer 3 to 4 Å of each crystal mix, which for a reactive metal can take up most or all of the contact, as that may be only 11 Å thick", "the search is short and can miss the lowest arrangement, and the barriers have no image lowering or band bending", "the k-mesh is shifted to leave out the zone's centre, so states at a band's very edge aren't sampled; a negative barrier means that the Fermi level lies in the band, and its size is rough", "VASP supplied the band edges' small steps from the k-mesh to the true extrema, and the spin–orbit shift", "in choosing the cells, any more or less N than a stoichiometric face has was priced at whichever end of the semiconductor's range of chemical potentials favours it least"], "electron_barrier_eV": 2.93, "hole_barrier_eV": 2.85, "hse06_band_gap_eV": 5.78, "interface_energy_J_per_m2": 3.75, "interface_energy_with_no_reservoir_J_per_m2": 4.18, "values_are": "means over the cells", "cells_without_a_result": 0, "barrier_standard_error_eV": 0.24, "barrier_standard_error_is": "from these cells' scatter", "chemical_potentials_against_the_elements_eV": {"B": -1.32, "N": -1.32, "Ti": -0.79, "Si": -0.4}, "cells": [{"contact_face": "(101)", "contact_strains_percent": [4.6, -6.9], "area_angstrom2": 39.2, "formula": "B56N57Si25Ti15", "electron_barrier_eV": 3.17, "hole_barrier_eV": 2.61, "interface_energy_J_per_m2": 3.4, "rough_electron_barriers_at_the_semiconductors_upper_and_lower_faces_from_the_field_in_its_middle_eV": [2.86, 3.48], "k_mesh": [6, 4, 1], "largest_force_eV_per_angstrom": 0.348, "relaxation_settled": true, "thickest_mixed_layer_angstrom": 0.1, "contact_atoms": 40, "contact_atoms_over_3.6_angstrom_from_the_semiconductors": 20, "structure_from_the_learned_potential": {"lattice_angstrom": [[5.11, 0.0, 0.0], [0.0, 7.665, 0.0], [0.512, -2.973, 31.475]], "species": ["Si", "Si", "Si", "Si", "Ti", "Ti", "Si", "Ti", "Si", "Si", "Ti", "B", "N", "N", "N", "N", "N", "B", "B", "B", "B", "B", "B", "N", "N", "N", "N", "N", "N", "B", "B", "B", "B", "B", "B", "N", "N", "N", "N", "N", "N", "B", "B", "B", "B", "B", "B", "N", "N", "N", "N", "N", "N", "B", "B", "B", "B", "B", "B", "N", "N", "N", "N", "N", "N", "B", "B", "B", "B", "B", "B", "N", "N", "N", "N", "N", "N", "B", "B", "B", "B", "B", "B", "N", "N", "N", "N", "N", "N", "B", "B", "B", "B", "B", "B", "N", "N", "N", "N", "N", "N", "B", "B", "B", "B", "B", "B", "N", "N", "N", "N", "N", "N", "B", "B", "B", "B", "B", "B", "N", "N", "N", "N", "B", "Ti", "Si", "Si", "Ti", "Ti", "Si", "Si", "Ti", "Si", "Si", "Ti", "Ti", "Si", "Si", "Ti", "Si", "Si", "Ti", "Si", "Si", "Ti", "Si", "Si", "Ti", "Si", "Si", "Ti", "Si", "Si"], "cartesian_positions_angstrom": [[2.461, 0.393, -11.692], [5.028, 2.367, -11.666], [5.05, 7.507, -11.643], [2.434, 5.64, -11.529], [5.042, 4.921, -11.527], [2.515, 3.066, -11.509], [1.252, 1.695, -9.742], [3.833, 1.028, -9.648], [1.284, 4.129, -9.429], [3.844, 3.973, -9.36], [1.176, 6.933, -9.359], [4.118, 6.723, -8.481], [2.925, 7.519, -8.436], [3.855, 2.578, -8.179], [1.267, 2.622, -8.174], [1.318, 5.258, -8.063], [3.877, 5.28, -8.041], [2.558, 2.572, -7.301], [0.006, 2.562, -7.289], [2.56, 5.162, -7.178], [0.051, 5.117, -7.173], [0.34, 7.596, -7.16], [2.193, 7.633, -7.144], [5.101, 1.264, -6.375], [2.513, 1.289, -6.351], [2.567, 3.835, -6.336], [0.016, 3.829, -6.319], [0.015, 6.372, -6.252], [2.525, 6.384, -6.245], [3.819, 1.261, -5.464], [3.837, 3.834, -5.428], [1.288, 3.831, -5.415], [1.267, 1.295, -5.42], [3.825, 6.402, -5.39], [1.277, 6.372, -5.343], [3.83, 2.552, -4.543], [1.272, 2.554, -4.512], [3.833, 5.103, -4.511], [3.822, 0.011, -4.522], [1.278, 0.012, -4.502], [1.277, 5.096, -4.488], [2.557, 0.009, -3.607], [2.563, 2.551, -3.614], [2.559, 5.104, -3.603], [5.102, 0.012, -3.615], [5.096, 2.553, -3.613], [5.106, 5.103, -3.604], [2.555, 1.278, -2.71], [2.555, 3.832, -2.71], [2.555, 6.387, -2.71], [5.11, 1.278, -2.71], [5.11, 3.832, -2.71], [5.11, 6.387, -2.71], [3.832, 6.387, -1.807], [3.832, 1.278, -1.807], [3.832, 3.832, -1.807], [1.278, 6.387, -1.807], [1.278, 1.278, -1.807], [1.278, 3.832, -1.807], [3.832, 7.665, -0.903], [3.832, 2.555, -0.903], [3.832, 5.11, -0.903], [1.278, 7.665, -0.903], [1.278, 2.555, -0.903], [1.278, 5.11, -0.903], [0.0, 5.11, 0.0], [0.0, 0.0, 0.0], [0.0, 2.555, 0.0], [2.555, 5.11, 0.0], [2.555, 0.0, 0.0], [2.555, 2.555, 0.0], [0.0, 6.387, 0.903], [0.0, 1.278, 0.903], [0.0, 3.832, 0.903], [2.555, 6.387, 0.903], [2.555, 1.278, 0.903], [2.555, 3.832, 0.903], [1.278, 3.832, 1.807], [1.278, 6.387, 1.807], [1.278, 1.278, 1.807], [3.832, 3.832, 1.807], [3.832, 6.387, 1.807], [3.832, 1.278, 1.807], [1.278, 5.11, 2.71], [1.278, 7.665, 2.71], [1.278, 2.555, 2.71], [3.832, 5.11, 2.71], [3.832, 7.665, 2.71], [3.832, 2.555, 2.71], [2.554, 2.55, 3.603], [2.556, 5.11, 3.599], [2.554, 0.001, 3.616], [0.003, 2.555, 3.603], [0.0, 5.112, 3.606], [0.0, 0.001, 3.611], [0.008, 3.831, 4.504], [2.56, 3.833, 4.496], [5.112, 6.389, 4.522], [5.111, 1.281, 4.514], [2.551, 1.278, 4.53], [2.555, 6.381, 4.526], [3.834, 3.836, 5.379], [1.298, 3.822, 5.39], [3.84, 1.289, 5.409], [3.84, 6.38, 5.414], [1.272, 6.368, 5.421], [1.264, 1.292, 5.425], [3.843, 2.56, 6.294], [3.87, 5.11, 6.309], [1.298, 5.085, 6.327], [1.291, 2.569, 6.332], [3.816, 0.02, 6.33], [1.243, 0.0, 6.349], [0.025, 4.718, 7.129], [5.069, 7.621, 7.127], [0.002, 2.88, 7.14], [2.613, 5.104, 7.235], [2.599, 2.57, 7.236], [2.507, 0.002, 7.293], [2.535, 6.36, 8.085], [2.714, 3.849, 8.1], [2.536, 1.315, 8.131], [5.028, 7.415, 8.515], [1.886, 3.866, 9.313], [4.604, 3.793, 9.303], [3.689, 6.36, 9.452], [1.43, 1.851, 9.485], [4.078, 1.173, 9.521], [1.052, 6.066, 9.538], [2.871, 2.667, 11.346], [2.587, 5.068, 11.404], [2.543, 0.063, 11.578], [0.094, 4.665, 11.622], [-0.005, 7.141, 11.672], [0.219, 2.04, 11.779], [3.945, 5.788, 13.599], [1.396, 6.438, 13.674], [4.077, 3.198, 13.759], [1.499, 3.826, 13.608], [1.511, 1.225, 13.781], [3.987, 0.747, 13.686], [2.857, 1.976, 15.799], [0.309, 2.613, 15.78], [2.814, 7.032, 15.722], [0.26, 7.677, 15.767], [0.198, 5.074, 15.7], [2.775, 4.574, 15.729], [1.577, 5.802, 17.786], [4.119, 6.446, 17.779], [1.624, 3.185, 17.858], [4.174, 3.84, 17.801], [4.224, 1.245, 17.86], [1.654, 0.74, 17.851]]}, "structure_relaxed_in_r2scan": {"lattice_angstrom": [[5.11, 0.0, 0.0], [0.0, 7.665, 0.0], [0.388, -3.06, 31.47]], "species": ["Si", "Si", "Si", "Si", "Ti", "Ti", "Si", "Ti", "Si", "Si", "Ti", "B", "N", "N", "N", "N", "N", "B", "B", "B", "B", "B", "B", "N", "N", "N", "N", "N", "N", "B", "B", "B", "B", "B", "B", "N", "N", "N", "N", "N", "N", "B", "B", "B", "B", "B", "B", "N", "N", "N", "N", "N", "N", "B", "B", "B", "B", "B", "B", "N", "N", "N", "N", "N", "N", "B", "B", "B", "B", "B", "B", "N", "N", "N", "N", "N", "N", "B", "B", "B", "B", "B", "B", "N", "N", "N", "N", "N", "N", "B", "B", "B", "B", "B", "B", "N", "N", "N", "N", "N", "N", "B", "B", "B", "B", "B", "B", "N", "N", "N", "N", "N", "N", "B", "B", "B", "B", "B", "B", "N", "N", "N", "N", "B", "Ti", "Si", "Si", "Ti", "Ti", "Si", "Si", "Ti", "Si", "Si", "Ti", "Ti", "Si", "Si", "Ti", "Si", "Si", "Ti", "Si", "Si", "Ti", "Si", "Si", "Ti", "Si", "Si", "Ti", "Si", "Si"], "cartesian_positions_angstrom": [[2.528, 0.476, -11.731], [5.021, 2.496, -11.608], [5.129, 7.633, -11.715], [2.439, 5.72, -11.579], [5.029, 5.057, -11.464], [2.506, 3.16, -11.481], [1.257, 1.668, -9.733], [3.855, 0.978, -9.668], [1.257, 4.104, -9.401], [3.827, 3.888, -9.368], [1.252, 6.906, -9.382], [4.052, 6.573, -8.668], [2.962, 7.464, -8.436], [3.838, 2.537, -8.181], [1.258, 2.615, -8.188], [1.304, 5.234, -8.072], [3.854, 5.213, -8.062], [2.552, 2.557, -7.303], [-0.006, 2.536, -7.3], [2.544, 5.153, -7.184], [0.039, 5.113, -7.187], [0.364, 7.608, -7.135], [2.236, 7.62, -7.162], [5.105, 1.241, -6.379], [2.52, 1.279, -6.359], [2.555, 3.827, -6.34], [-0.0, 3.808, -6.33], [0.015, 6.381, -6.278], [2.534, 6.384, -6.25], [3.818, 1.256, -5.472], [3.826, 3.82, -5.432], [1.274, 3.82, -5.428], [1.275, 1.293, -5.422], [3.83, 6.409, -5.406], [1.285, 6.368, -5.353], [3.833, 2.535, -4.54], [1.272, 2.549, -4.513], [3.834, 5.107, -4.523], [3.831, 0.012, -4.519], [1.271, 0.007, -4.499], [1.28, 5.092, -4.495], [2.554, 0.008, -3.613], [2.562, 2.553, -3.623], [2.562, 5.104, -3.611], [5.104, 0.009, -3.611], [5.099, 2.554, -3.621], [5.105, 5.103, -3.614], [2.555, 1.278, -2.71], [2.555, 3.832, -2.71], [2.555, 6.387, -2.71], [5.11, 1.278, -2.71], [5.11, 3.832, -2.71], [5.11, 6.387, -2.71], [3.832, 6.387, -1.807], [3.832, 1.278, -1.807], [3.832, 3.832, -1.807], [1.278, 6.387, -1.807], [1.278, 1.278, -1.807], [1.278, 3.832, -1.807], [3.832, 7.665, -0.903], [3.832, 2.555, -0.903], [3.832, 5.11, -0.903], [1.278, 7.665, -0.903], [1.278, 2.555, -0.903], [1.278, 5.11, -0.903], [0.0, 5.11, 0.0], [0.0, 0.0, 0.0], [0.0, 2.555, 0.0], [2.555, 5.11, 0.0], [2.555, 0.0, 0.0], [2.555, 2.555, 0.0], [0.0, 6.387, 0.903], [0.0, 1.278, 0.903], [0.0, 3.832, 0.903], [2.555, 6.387, 0.903], [2.555, 1.278, 0.903], [2.555, 3.832, 0.903], [1.278, 3.832, 1.807], [1.278, 6.387, 1.807], [1.278, 1.278, 1.807], [3.832, 3.832, 1.807], [3.832, 6.387, 1.807], [3.832, 1.278, 1.807], [1.278, 5.11, 2.71], [1.278, 7.665, 2.71], [1.278, 2.555, 2.71], [3.832, 5.11, 2.71], [3.832, 7.665, 2.71], [3.832, 2.555, 2.71], [2.554, 2.553, 3.606], [2.554, 5.11, 3.61], [2.552, 0.002, 3.621], [0.001, 2.556, 3.61], [0.0, 5.106, 3.608], [0.002, 0.008, 3.614], [0.01, 3.832, 4.506], [2.565, 3.831, 4.5], [5.115, 6.388, 4.514], [5.114, 1.282, 4.522], [2.553, 1.284, 4.524], [2.552, 6.383, 4.531], [3.837, 3.833, 5.392], [1.301, 3.827, 5.397], [3.836, 1.292, 5.415], [3.841, 6.372, 5.42], [1.266, 6.364, 5.433], [1.271, 1.293, 5.433], [3.866, 2.561, 6.301], [3.878, 5.107, 6.324], [1.288, 5.078, 6.331], [1.299, 2.576, 6.327], [3.807, 0.013, 6.322], [1.25, 0.004, 6.347], [0.037, 4.76, 7.165], [5.065, 7.62, 7.113], [0.021, 2.808, 7.189], [2.601, 5.095, 7.242], [2.623, 2.584, 7.238], [2.506, 0.006, 7.307], [2.522, 6.352, 8.09], [2.75, 3.849, 8.107], [2.557, 1.33, 8.129], [5.005, 7.375, 8.491], [1.971, 3.858, 9.361], [4.655, 3.756, 9.23], [3.656, 6.354, 9.455], [1.48, 1.847, 9.472], [4.135, 1.128, 9.514], [1.017, 6.065, 9.534], [2.935, 2.687, 11.35], [2.526, 5.081, 11.452], [2.524, 0.09, 11.561], [0.052, 4.64, 11.629], [-0.026, 7.147, 11.683], [0.255, 2.027, 11.757], [3.935, 5.815, 13.597], [1.381, 6.446, 13.654], [4.087, 3.22, 13.705], [1.515, 3.835, 13.592], [1.52, 1.249, 13.781], [3.995, 0.764, 13.691], [2.834, 2.015, 15.794], [0.278, 2.606, 15.754], [2.787, 7.09, 15.737], [0.228, 7.695, 15.76], [0.162, 5.104, 15.686], [2.723, 4.596, 15.706], [1.512, 5.84, 17.774], [4.061, 6.456, 17.782], [1.534, 3.24, 17.82], [4.083, 3.849, 17.762], [4.176, 1.277, 17.877], [1.61, 0.763, 17.851]]}}, {"contact_face": "(001)", "contact_strains_percent": [6.9, -6.9], "area_angstrom2": 39.2, "formula": "B54N54Si31Ti16", "electron_barrier_eV": 3.16, "hole_barrier_eV": 2.62, "interface_energy_J_per_m2": 3.78, "k_mesh": [6, 4, 1], "largest_force_eV_per_angstrom": 0.312, "relaxation_settled": true, "thickest_mixed_layer_angstrom": 0.0, "contact_atoms": 47, "contact_atoms_over_3.6_angstrom_from_the_semiconductors": 33, "structure_from_the_learned_potential": {"lattice_angstrom": [[5.11, 0.0, 0.0], [0.0, 7.665, 0.0], [1.002, -3.183, 33.593]], "species": ["Si", "Ti", "Si", "Ti", "Si", "Si", "Si", "Si", "Ti", "Ti", "Si", "N", "N", "N", "B", "B", "B", "B", "B", "B", "N", "N", "N", "N", "N", "N", "B", "B", "B", "B", "B", "B", "N", "N", "N", "N", "N", "N", "B", "B", "B", "B", "B", "B", "N", "N", "N", "N", "N", "N", "B", "B", "B", "B", "B", "B", "N", "N", "N", "N", "N", "N", "B", "B", "B", "B", "B", "B", "N", "N", "N", "N", "N", "N", "B", "B", "B", "B", "B", "B", "N", "N", "N", "N", "N", "N", "B", "B", "B", "B", "B", "B", "N", "N", "N", "N", "N", "N", "B", "B", "B", "B", "B", "B", "N", "N", "N", "N", "N", "N", "B", "B", "B", "B", "B", "B", "N", "N", "N", "Si", "Ti", "Ti", "Si", "Si", "Si", "Ti", "Si", "Si", "Ti", "Si", "Si", "Si", "Si", "Ti", "Ti", "Si", "Si", "Ti", "Ti", "Si", "Si", "Si", "Si", "Si", "Si", "Ti", "Ti", "Si", "Si", "Ti", "Ti", "Si", "Si", "Si", "Si"], "cartesian_positions_angstrom": [[2.326, 5.382, -11.563], [2.466, 0.354, -11.439], [0.071, 6.755, -11.441], [4.947, 4.167, -11.407], [2.456, 2.962, -11.374], [5.012, 1.576, -11.326], [3.681, 6.821, -9.57], [1.223, 1.216, -9.317], [3.692, 2.065, -9.253], [1.256, 5.689, -9.253], [3.946, 4.641, -8.782], [1.343, 2.577, -8.164], [1.228, 7.555, -8.116], [3.807, 0.133, -8.103], [5.084, 7.663, -7.242], [2.527, 0.007, -7.245], [0.129, 2.571, -7.195], [0.254, 5.105, -7.195], [2.264, 5.103, -7.176], [2.446, 2.57, -7.146], [0.004, 1.289, -6.326], [2.55, 6.379, -6.335], [5.098, 6.378, -6.326], [0.045, 3.828, -6.319], [2.541, 3.838, -6.313], [2.542, 1.285, -6.306], [3.827, 6.369, -5.427], [3.833, 1.284, -5.423], [3.842, 3.842, -5.422], [1.269, 6.4, -5.401], [1.27, 1.275, -5.392], [1.287, 3.836, -5.357], [3.833, 0.001, -4.535], [3.833, 2.555, -4.524], [3.831, 5.107, -4.508], [1.274, 7.666, -4.51], [1.278, 5.12, -4.5], [1.279, 2.552, -4.5], [2.561, 0.001, -3.618], [2.56, 2.558, -3.601], [2.553, 5.108, -3.601], [5.103, 0.003, -3.614], [5.107, 2.547, -3.601], [5.112, 5.117, -3.602], [2.555, 1.278, -2.71], [2.555, 3.832, -2.71], [2.555, 6.387, -2.71], [5.11, 1.278, -2.71], [5.11, 3.832, -2.71], [5.11, 6.387, -2.71], [3.832, 6.387, -1.807], [3.832, 1.278, -1.807], [3.832, 3.832, -1.807], [1.278, 6.387, -1.807], [1.278, 1.278, -1.807], [1.278, 3.832, -1.807], [3.832, 7.665, -0.903], [3.832, 2.555, -0.903], [3.832, 5.11, -0.903], [1.278, 7.665, -0.903], [1.278, 2.555, -0.903], [1.278, 5.11, -0.903], [0.0, 5.11, 0.0], [0.0, 0.0, 0.0], [0.0, 2.555, 0.0], [2.555, 5.11, 0.0], [2.555, 0.0, 0.0], [2.555, 2.555, 0.0], [0.0, 6.387, 0.903], [0.0, 1.278, 0.903], [0.0, 3.832, 0.903], [2.555, 6.387, 0.903], [2.555, 1.278, 0.903], [2.555, 3.832, 0.903], [1.278, 3.832, 1.807], [1.278, 6.387, 1.807], [1.278, 1.278, 1.807], [3.832, 3.832, 1.807], [3.832, 6.387, 1.807], [3.832, 1.278, 1.807], [1.278, 5.11, 2.71], [1.278, 7.665, 2.71], [1.278, 2.555, 2.71], [3.832, 5.11, 2.71], [3.832, 7.665, 2.71], [3.832, 2.555, 2.71], [2.559, 2.561, 3.598], [2.556, 5.105, 3.6], [2.561, 0.006, 3.597], [-0.002, 2.553, 3.602], [0.0, 5.106, 3.614], [-0.004, -0.001, 3.604], [5.103, 1.281, 4.495], [2.557, 1.285, 4.498], [2.56, 6.387, 4.505], [2.553, 3.831, 4.516], [-0.001, 6.382, 4.516], [5.111, 3.823, 4.528], [1.266, 1.294, 5.374], [3.841, 1.282, 5.386], [1.286, 6.402, 5.387], [1.292, 3.814, 5.412], [3.83, 6.401, 5.41], [3.818, 3.824, 5.422], [1.27, 0.035, 6.278], [1.294, 5.104, 6.288], [3.836, 7.667, 6.298], [1.279, 2.532, 6.334], [3.825, 2.552, 6.322], [3.823, 5.115, 6.37], [2.551, 0.279, 7.142], [2.53, 5.171, 7.173], [0.007, 0.029, 7.205], [2.558, 2.251, 7.205], [0.047, 5.11, 7.218], [5.099, 2.549, 7.242], [0.186, 6.413, 8.058], [0.098, 3.852, 8.074], [4.997, 1.261, 8.094], [2.002, 6.44, 8.71], [3.177, 1.116, 9.27], [1.744, 3.666, 9.416], [4.179, 3.974, 9.505], [4.357, 6.429, 9.613], [0.7, 1.306, 9.681], [2.034, 6.783, 11.349], [4.545, 0.258, 11.522], [5.031, 5.248, 11.572], [4.751, 2.794, 11.607], [2.244, 1.774, 11.593], [2.22, 4.25, 11.76], [3.467, 2.189, 13.726], [0.997, 6.076, 13.699], [3.526, 4.816, 13.733], [0.876, 0.968, 13.616], [3.32, 7.358, 13.639], [0.899, 3.562, 13.738], [2.192, 2.881, 15.82], [4.724, 6.717, 15.791], [2.13, 0.302, 15.797], [4.746, 4.127, 15.846], [2.206, 5.471, 15.831], [4.763, 1.626, 15.805], [0.884, 2.212, 17.909], [3.455, 6.048, 17.938], [0.912, 4.8, 17.936], [3.462, 0.957, 17.92], [0.9, 7.38, 17.93], [3.486, 3.539, 17.929], [4.769, 2.892, 20.047], [2.178, 6.71, 20.085], [4.719, 0.302, 20.084], [2.266, 4.124, 20.002], [4.716, 5.485, 20.023], [2.097, 1.606, 20.005]]}, "structure_relaxed_in_r2scan": {"lattice_angstrom": [[5.11, 0.0, 0.0], [0.0, 7.665, 0.0], [1.097, -3.151, 33.584]], "species": ["Si", "Ti", "Si", "Ti", "Si", "Si", "Si", "Si", "Ti", "Ti", "Si", "N", "N", "N", "B", "B", "B", "B", "B", "B", "N", "N", "N", "N", "N", "N", "B", "B", "B", "B", "B", "B", "N", "N", "N", "N", "N", "N", "B", "B", "B", "B", "B", "B", "N", "N", "N", "N", "N", "N", "B", "B", "B", "B", "B", "B", "N", "N", "N", "N", "N", "N", "B", "B", "B", "B", "B", "B", "N", "N", "N", "N", "N", "N", "B", "B", "B", "B", "B", "B", "N", "N", "N", "N", "N", "N", "B", "B", "B", "B", "B", "B", "N", "N", "N", "N", "N", "N", "B", "B", "B", "B", "B", "B", "N", "N", "N", "N", "N", "N", "B", "B", "B", "B", "B", "B", "N", "N", "N", "Si", "Ti", "Ti", "Si", "Si", "Si", "Ti", "Si", "Si", "Ti", "Si", "Si", "Si", "Si", "Ti", "Ti", "Si", "Si", "Ti", "Ti", "Si", "Si", "Si", "Si", "Si", "Si", "Ti", "Ti", "Si", "Si", "Ti", "Ti", "Si", "Si", "Si", "Si"], "cartesian_positions_angstrom": [[2.226, 5.358, -11.571], [2.394, 0.344, -11.47], [0.035, 6.787, -11.431], [4.83, 4.181, -11.4], [2.377, 2.943, -11.424], [4.948, 1.602, -11.354], [3.638, 6.875, -9.585], [1.151, 1.199, -9.324], [3.575, 2.112, -9.303], [1.263, 5.682, -9.261], [3.945, 4.674, -8.778], [1.4, 2.565, -8.182], [1.207, 7.558, -8.129], [3.796, 0.146, -8.107], [5.077, 7.665, -7.249], [2.515, 0.006, -7.265], [0.109, 2.57, -7.226], [0.217, 5.108, -7.187], [2.335, 5.096, -7.182], [2.463, 2.56, -7.129], [0.007, 1.294, -6.328], [2.548, 6.38, -6.343], [5.098, 6.381, -6.327], [0.031, 3.827, -6.329], [2.542, 3.834, -6.308], [2.546, 1.28, -6.306], [3.826, 6.374, -5.441], [3.835, 1.275, -5.422], [3.841, 3.842, -5.424], [1.27, 6.402, -5.419], [1.272, 1.269, -5.405], [1.271, 3.829, -5.374], [3.834, -0.009, -4.521], [3.834, 2.557, -4.523], [3.833, 5.113, -4.52], [1.275, 7.661, -4.508], [1.276, 5.119, -4.509], [1.276, 2.549, -4.505], [2.558, 0.001, -3.614], [2.556, 2.555, -3.609], [2.555, 5.11, -3.611], [5.107, -0.001, -3.612], [5.108, 2.553, -3.608], [5.108, 5.112, -3.61], [2.555, 1.278, -2.71], [2.555, 3.832, -2.71], [2.555, 6.387, -2.71], [5.11, 1.278, -2.71], [5.11, 3.832, -2.71], [5.11, 6.387, -2.71], [3.832, 6.387, -1.807], [3.832, 1.278, -1.807], [3.832, 3.832, -1.807], [1.278, 6.387, -1.807], [1.278, 1.278, -1.807], [1.278, 3.832, -1.807], [3.832, 7.665, -0.903], [3.832, 2.555, -0.903], [3.832, 5.11, -0.903], [1.278, 7.665, -0.903], [1.278, 2.555, -0.903], [1.278, 5.11, -0.903], [0.0, 5.11, 0.0], [0.0, 0.0, 0.0], [0.0, 2.555, 0.0], [2.555, 5.11, 0.0], [2.555, 0.0, 0.0], [2.555, 2.555, 0.0], [0.0, 6.387, 0.903], [0.0, 1.278, 0.903], [0.0, 3.832, 0.903], [2.555, 6.387, 0.903], [2.555, 1.278, 0.903], [2.555, 3.832, 0.903], [1.278, 3.832, 1.807], [1.278, 6.387, 1.807], [1.278, 1.278, 1.807], [3.832, 3.832, 1.807], [3.832, 6.387, 1.807], [3.832, 1.278, 1.807], [1.278, 5.11, 2.71], [1.278, 7.665, 2.71], [1.278, 2.555, 2.71], [3.832, 5.11, 2.71], [3.832, 7.665, 2.71], [3.832, 2.555, 2.71], [2.559, 2.555, 3.61], [2.556, 5.105, 3.611], [2.558, -0.003, 3.609], [-0.003, 2.553, 3.608], [-0.001, 5.11, 3.612], [-0.002, 0.006, 3.615], [5.111, 1.284, 4.52], [2.563, 1.276, 4.511], [2.556, 6.384, 4.512], [2.56, 3.83, 4.515], [-0.001, 6.389, 4.517], [5.108, 3.829, 4.51], [1.288, 1.284, 5.406], [3.833, 1.287, 5.419], [1.285, 6.384, 5.405], [1.275, 3.82, 5.403], [3.825, 6.377, 5.423], [3.838, 3.83, 5.424], [1.288, 0.016, 6.309], [1.288, 5.096, 6.286], [3.832, 7.653, 6.318], [1.284, 2.543, 6.315], [3.83, 2.567, 6.332], [3.83, 5.106, 6.36], [2.56, 0.087, 7.168], [2.528, 4.96, 7.212], [0.004, 0.022, 7.228], [2.557, 2.612, 7.22], [0.046, 5.093, 7.218], [5.114, 2.554, 7.246], [0.18, 6.401, 8.087], [0.12, 3.848, 8.08], [5.005, 1.266, 8.096], [2.005, 6.396, 8.703], [3.213, 1.053, 9.302], [1.842, 3.618, 9.313], [4.236, 3.896, 9.506], [4.358, 6.409, 9.637], [0.728, 1.25, 9.666], [2.053, 6.807, 11.34], [4.586, 0.264, 11.529], [5.046, 5.267, 11.582], [4.797, 2.793, 11.624], [2.276, 1.792, 11.581], [2.235, 4.265, 11.699], [3.481, 2.234, 13.72], [0.991, 6.113, 13.66], [3.553, 4.839, 13.711], [0.906, 0.998, 13.614], [3.361, 7.364, 13.629], [0.942, 3.591, 13.722], [2.224, 2.917, 15.826], [4.749, 6.748, 15.78], [2.164, 0.343, 15.779], [4.763, 4.159, 15.837], [2.22, 5.503, 15.805], [4.778, 1.652, 15.79], [0.9, 2.255, 17.904], [3.488, 6.074, 17.911], [0.949, 4.83, 17.917], [3.485, 0.985, 17.907], [0.922, 7.402, 17.908], [3.52, 3.558, 17.932], [4.791, 2.917, 20.061], [2.207, 6.739, 20.044], [4.736, 0.338, 20.064], [2.282, 4.164, 19.998], [4.762, 5.492, 20.013], [2.112, 1.621, 19.993]]}}, {"contact_face": "(100)", "contact_strains_percent": [-1.8, -5.2], "area_angstrom2": 32.6, "formula": "B45N46Si20Ti11", "electron_barrier_eV": 2.46, "hole_barrier_eV": 3.32, "interface_energy_J_per_m2": 4.08, "rough_electron_barriers_at_the_semiconductors_upper_and_lower_faces_from_the_field_in_its_middle_eV": [2.68, 2.24], "k_mesh": [6, 6, 1], "largest_force_eV_per_angstrom": 0.309, "relaxation_settled": true, "thickest_mixed_layer_angstrom": 0.0, "contact_atoms": 31, "contact_atoms_over_3.6_angstrom_from_the_semiconductors": 19, "structure_from_the_learned_potential": {"lattice_angstrom": [[2.555, 5.11, 0.0], [-5.11, 2.555, 0.0], [0.14, 2.339, 30.263]], "species": ["Si", "Si", "Ti", "Si", "Ti", "Ti", "Si", "N", "N", "N", "B", "B", "B", "B", "B", "N", "N", "N", "N", "N", "B", "B", "B", "B", "B", "N", "N", "N", "N", "N", "B", "B", "B", "B", "B", "N", "N", "N", "N", "N", "B", "B", "B", "B", "B", "N", "N", "N", "N", "N", "B", "B", "B", "B", "B", "N", "N", "N", "N", "N", "B", "B", "B", "B", "B", "N", "N", "N", "N", "N", "B", "B", "B", "B", "B", "N", "N", "N", "N", "N", "B", "B", "B", "B", "B", "N", "N", "N", "N", "N", "B", "B", "B", "B", "B", "N", "N", "N", "Ti", "Si", "Si", "Ti", "Si", "Si", "Ti", "Si", "Si", "Si", "Ti", "Si", "Ti", "Si", "Si", "Si", "Ti", "Si", "Ti", "Si", "Si", "Si", "Ti", "Si"], "cartesian_positions_angstrom": [[0.824, 2.263, -11.525], [-1.865, 1.034, -11.211], [-1.78, 5.385, -11.237], [-1.521, 3.104, -10.208], [0.767, 4.064, -9.653], [0.262, 1.06, -9.4], [-1.363, 5.68, -8.747], [1.018, 2.507, -8.172], [1.473, 5.23, -8.116], [-3.756, 2.368, -8.104], [0.18, 5.161, -7.332], [-2.718, 5.114, -7.327], [-2.52, 7.637, -7.182], [-2.797, 2.529, -7.077], [0.194, 2.557, -7.042], [-2.561, 3.824, -6.385], [-0.013, 3.856, -6.362], [-2.513, 1.277, -6.33], [-2.585, 6.371, -6.307], [0.006, 1.283, -6.263], [-1.278, 3.848, -5.441], [-1.3, 6.359, -5.402], [-1.278, 1.283, -5.373], [1.288, 3.848, -5.382], [-3.831, 3.834, -5.358], [-1.285, 2.569, -4.524], [-1.279, 5.104, -4.522], [-3.832, 2.544, -4.514], [1.271, 5.114, -4.502], [1.288, 2.56, -4.505], [-0.001, 5.107, -3.598], [-2.554, 2.555, -3.604], [-2.552, 5.114, -3.596], [-0.002, -0.007, -3.599], [-0.003, 2.564, -3.606], [0.0, 6.387, -2.71], [-2.555, 3.832, -2.71], [-2.555, 6.387, -2.71], [0.0, 1.278, -2.71], [0.0, 3.832, -2.71], [1.278, 3.832, -1.807], [-1.278, 1.278, -1.807], [-1.278, 3.832, -1.807], [-1.278, 6.387, -1.807], [-3.832, 3.832, -1.807], [1.278, 5.11, -0.903], [-1.278, 2.555, -0.903], [-1.278, 5.11, -0.903], [-3.832, 2.555, -0.903], [-3.832, 5.11, -0.903], [-2.555, 5.11, 0.0], [0.0, 0.0, 0.0], [0.0, 2.555, 0.0], [0.0, 5.11, 0.0], [-2.555, 2.555, 0.0], [-2.555, 6.387, 0.903], [0.0, 1.278, 0.903], [0.0, 3.832, 0.903], [0.0, 6.387, 0.903], [-2.555, 3.832, 0.903], [-1.278, 3.832, 1.807], [-1.278, 6.387, 1.807], [-3.832, 3.832, 1.807], [1.278, 3.832, 1.807], [-1.278, 1.278, 1.807], [-1.278, 5.11, 2.71], [-3.832, 2.555, 2.71], [-3.832, 5.11, 2.71], [1.278, 5.11, 2.71], [-1.278, 2.555, 2.71], [0.002, 2.556, 3.602], [-0.001, 5.11, 3.598], [-2.556, 2.552, 3.59], [-2.554, 5.116, 3.599], [0.001, -0.001, 3.595], [-2.541, 3.824, 4.501], [-0.0, 1.276, 4.5], [-0.017, 6.385, 4.511], [-2.56, 6.392, 4.519], [0.013, 3.844, 4.525], [-3.823, 3.812, 5.362], [-1.29, 1.284, 5.384], [-1.257, 3.815, 5.399], [-1.305, 6.393, 5.422], [1.295, 3.858, 5.43], [-1.267, 2.538, 6.288], [-3.802, 5.105, 6.302], [-3.848, 2.557, 6.311], [1.275, 5.144, 6.352], [-1.285, 5.118, 6.354], [-2.558, 4.833, 7.067], [-0.017, 0.427, 7.115], [0.03, 2.406, 7.186], [-2.529, 2.483, 7.216], [-0.007, 5.134, 7.313], [-2.586, 3.809, 8.099], [0.07, 3.738, 8.114], [-0.058, 6.408, 8.183], [-4.024, 2.594, 9.135], [-1.308, 3.633, 9.312], [1.364, 4.009, 9.402], [-1.698, 1.287, 10.366], [-1.687, 5.682, 10.64], [0.822, 2.058, 10.649], [-0.338, 3.927, 11.705], [-2.872, 3.016, 11.691], [2.188, 4.84, 11.824], [-0.331, 6.047, 12.94], [-2.918, 5.186, 12.92], [-0.387, 1.822, 12.977], [-4.181, 2.652, 14.136], [0.898, 4.337, 14.154], [-1.62, 3.517, 14.148], [0.932, 2.224, 15.37], [-1.638, 1.38, 15.356], [-1.677, 5.615, 15.35], [-0.371, 3.912, 16.568], [-2.929, 3.096, 16.586], [2.261, 4.803, 16.562], [-0.476, 6.086, 17.668], [-2.925, 5.206, 17.844], [-0.313, 1.828, 17.926]]}, "structure_relaxed_in_r2scan": {"lattice_angstrom": [[2.555, 5.11, 0.0], [-5.11, 2.555, 0.0], [0.162, 2.299, 30.221]], "species": ["Si", "Si", "Ti", "Si", "Ti", "Ti", "Si", "N", "N", "N", "B", "B", "B", "B", "B", "N", "N", "N", "N", "N", "B", "B", "B", "B", "B", "N", "N", "N", "N", "N", "B", "B", "B", "B", "B", "N", "N", "N", "N", "N", "B", "B", "B", "B", "B", "N", "N", "N", "N", "N", "B", "B", "B", "B", "B", "N", "N", "N", "N", "N", "B", "B", "B", "B", "B", "N", "N", "N", "N", "N", "B", "B", "B", "B", "B", "N", "N", "N", "N", "N", "B", "B", "B", "B", "B", "N", "N", "N", "N", "N", "B", "B", "B", "B", "B", "N", "N", "N", "Ti", "Si", "Si", "Ti", "Si", "Si", "Ti", "Si", "Si", "Si", "Ti", "Si", "Ti", "Si", "Si", "Si", "Ti", "Si", "Ti", "Si", "Si", "Si", "Ti", "Si"], "cartesian_positions_angstrom": [[0.772, 2.298, -11.53], [-1.911, 1.031, -11.228], [-1.825, 5.416, -11.207], [-1.498, 3.098, -10.267], [0.713, 4.074, -9.648], [0.199, 1.091, -9.406], [-1.355, 5.68, -8.736], [1.035, 2.528, -8.177], [1.457, 5.239, -8.116], [-3.766, 2.359, -8.105], [0.161, 5.166, -7.364], [-2.724, 5.12, -7.344], [-2.518, 7.63, -7.208], [-2.79, 2.53, -7.096], [0.192, 2.557, -7.063], [-2.562, 3.826, -6.383], [-0.006, 3.855, -6.352], [-2.517, 1.278, -6.33], [-2.591, 6.363, -6.305], [0.021, 1.28, -6.27], [-1.279, 3.847, -5.461], [-1.299, 6.354, -5.426], [-1.269, 1.285, -5.404], [1.28, 3.844, -5.404], [-3.831, 3.831, -5.382], [-1.277, 2.568, -4.523], [-1.281, 5.103, -4.526], [-3.83, 2.543, -4.515], [1.273, 5.114, -4.506], [1.283, 2.556, -4.502], [-0.002, 5.109, -3.613], [-2.552, 2.554, -3.614], [-2.553, 5.11, -3.608], [-0.002, -0.002, -3.608], [-0.002, 2.559, -3.61], [0.0, 6.387, -2.71], [-2.555, 3.832, -2.71], [-2.555, 6.387, -2.71], [0.0, 1.278, -2.71], [0.0, 3.832, -2.71], [1.278, 3.832, -1.807], [-1.278, 1.278, -1.807], [-1.278, 3.832, -1.807], [-1.278, 6.387, -1.807], [-3.832, 3.832, -1.807], [1.278, 5.11, -0.903], [-1.278, 2.555, -0.903], [-1.278, 5.11, -0.903], [-3.832, 2.555, -0.903], [-3.832, 5.11, -0.903], [-2.555, 5.11, 0.0], [0.0, 0.0, 0.0], [0.0, 2.555, 0.0], [0.0, 5.11, 0.0], [-2.555, 2.555, 0.0], [-2.555, 6.387, 0.903], [0.0, 1.278, 0.903], [0.0, 3.832, 0.903], [0.0, 6.387, 0.903], [-2.555, 3.832, 0.903], [-1.278, 3.832, 1.807], [-1.278, 6.387, 1.807], [-3.832, 3.832, 1.807], [1.278, 3.832, 1.807], [-1.278, 1.278, 1.807], [-1.278, 5.11, 2.71], [-3.832, 2.555, 2.71], [-3.832, 5.11, 2.71], [1.278, 5.11, 2.71], [-1.278, 2.555, 2.71], [0.001, 2.553, 3.614], [-0.001, 5.107, 3.617], [-2.555, 2.555, 3.611], [-2.555, 5.118, 3.615], [-0.0, 0.002, 3.61], [-2.546, 3.834, 4.507], [-0.003, 1.275, 4.509], [-0.006, 6.385, 4.508], [-2.557, 6.396, 4.522], [0.002, 3.834, 4.526], [-3.826, 3.814, 5.39], [-1.29, 1.288, 5.415], [-1.27, 3.823, 5.422], [-1.288, 6.391, 5.43], [1.283, 3.851, 5.433], [-1.257, 2.544, 6.315], [-3.822, 5.102, 6.312], [-3.843, 2.559, 6.3], [1.274, 5.139, 6.334], [-1.294, 5.119, 6.349], [-2.57, 4.919, 7.124], [-0.027, 0.188, 7.183], [0.022, 2.514, 7.189], [-2.538, 2.503, 7.241], [-0.017, 5.165, 7.307], [-2.578, 3.833, 8.097], [0.049, 3.775, 8.093], [-0.041, 6.423, 8.182], [-4.072, 2.655, 9.115], [-1.31, 3.656, 9.321], [1.436, 3.999, 9.268], [-1.692, 1.294, 10.229], [-1.716, 5.731, 10.651], [0.813, 2.104, 10.646], [-0.378, 3.971, 11.68], [-2.873, 3.019, 11.681], [2.095, 4.876, 11.829], [-0.386, 6.058, 12.959], [-2.947, 5.213, 12.886], [-0.368, 1.869, 12.962], [-4.217, 2.675, 14.1], [0.879, 4.353, 14.14], [-1.664, 3.536, 14.126], [0.886, 2.24, 15.344], [-1.664, 1.394, 15.314], [-1.684, 5.644, 15.315], [-0.397, 3.936, 16.544], [-2.95, 3.122, 16.508], [2.188, 4.787, 16.509], [-0.464, 6.121, 17.608], [-2.936, 5.206, 17.82], [-0.32, 1.805, 17.824]]}}], "notes_on_the_results": {"notes": ["the search could add or remove atoms at the chemical potentials given, as if from a reservoir, and the interface energy includes what that gained; had the two crystals been their only source, with pure elements left over, the same cells would give 4.18 J/m², or less if those elements reacted in turn"]}, "run_times": ["structure search with the learned potential PET-MAD, 3 runs (122 to 155 atoms): 1,091 to 1,257 s each on 16 vCPUs (AMD EPYC).", "r²SCAN relaxation in our DFT code, 3 runs (122 to 155 atoms): 166 to 232 s each on 16 vCPUs (AMD EPYC, Intel Xeon).", "r²SCAN single point in our DFT code (153 atoms): 368 s on 16 vCPUs (AMD EPYC).", "r²SCAN single point in our DFT code, 2 runs (122 to 155 atoms): 87 to 94 s each on 16 vCPUs (AMD EPYC)."]}